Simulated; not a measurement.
{"formula": "KFeTiS3", "space_group": "Cmcm", "property": "effective masses", "method": {"name": "r²SCAN without spin–orbit coupling or phonons, as the bare bands' conductivity masses, averaged over each edge's carriers at 300 K", "program": "The DFT code and BoltzTraP2 26.3.1", "known_error": "We have no test on magnets, whose masses depend strongly on the functional."}, "notes": ["A carrier's mass is the harmonic mean over directions.", "The distance to the next band is the least at one k-point, among the states within 0.1 eV of the edge.", "The moments are held in their order, which a real crystal may have lost at 300 K. Another order, even of nearly the same energy, can halve or double a heavy mass.", "Values are capped at 50 mₑ. A heavier mass is only rough, and the interpolation's noise can make it far too light.", "The remaining notes are on the crystal's structure and ground state.", "r²SCAN's large moments can open a gap in a chalcogenide or pnictide of Fe, Co or Ni that is really a metal, as FeSe is, though a real gap may also be over twice as wide.", "r²SCAN can choose the wrong magnetic order, or give one to a crystal that really has none.", "r²SCAN puts the magnetic metals Cr, Fe and Co too low in energy beside many of their compounds, so this crystal's energy above the hull may be too high."], "caution": "Some of these results are doubtful; see the notes after them.", "structure": {"cell": {"a": 3.615, "b": 14.346, "c": 9.49}, "sites": [["K", "4c", 0, 0.2533, 0.25], ["Fe", "4c", 0, 0.5284, 0.25], ["Ti", "4a", 0, 0, 0], ["S", "4c", 0, 0.9335, 0.25], ["S", "8f", 0, 0.3847, 0.5532]], "relaxed_in": "r²SCAN", "starting_structure": "a calculated one from the Alexandria database"}, "values": {"electron_mass_mₑ": 1.5, "electron_masses_by_direction_mₑ": {"along a": 0.66, "along c": 3.0, "along b": 12}, "electron_density_of_states_mass_mₑ": 3.5, "effective_density_of_conduction_states_at_300_K_per_cm3": 1.7e+20, "distance_to_the_next_conduction_band_of_its_spin_eV": 0.0, "hole_mass_mₑ": 1.2, "hole_masses_by_direction_mₑ": {"along c": 0.43, "along a": 8.4, "along b": "over 50"}, "hole_density_of_states_mass_mₑ": 5.0, "effective_density_of_valence_states_at_300_K_per_cm3": 2.8e+20, "distance_to_the_next_valence_band_of_its_spin_eV": 0.01}, "ground_state": {"method": "r²SCAN", "program": "dft", "energy_above_hull_meV_per_atom": 3, "magnetic_order": "antiferromagnetic"}, "notes_on_the_results": {"notes": ["Holes: 0.43 mₑ along c, 8.37 along a and 51 along b, with a harmonic mean of 1.22. Their density-of-states mass, with all bands and valleys, is 4.96 mₑ. At the edge's own wavevector, the next band of its spin lies 0.13 eV lower. Among the states within 0.1 eV of the edge, that vertical distance falls to about 0.01 eV.", "The gap of these bands, 0.16 eV, is well under HSE06's, 1.05, but HSE06 can overstate the gaps of such compounds, so either may be the nearer.", "The real crystal may be a metal, without these band edges.", "The magnetic cell is twice as large as the crystal's primitive cell. That folds the bands, so the next band can be the same one, brought from another wavevector."]}, "run_times": {"this_property": ["r²SCAN single point with band energies, 7 runs (24 atoms, 90 k-points, spin-polarised): from 15 s (bands at 42 k-points) to 5.6 min (bands at 259 k-points) on 16 vCPUs, summing to 16 min.", "BoltzTraP2, band interpolation and Boltzmann transport (24 atoms, 14 bands, 797 irreducible k-points): 29 s on 4 vCPUs (AMD EPYC).", "Together these used 4.2 vCPU-hours."]}}